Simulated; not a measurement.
{"step": "SiH3N(CH3)2* → SiH2N(CH3)2* + H*", "covered_by": "CH3*, 12 in the cell, or 7.9 a nm²", "face": "TaSi₂(10-12)", "about": "Part of a network of reactions for the thermal atomic layer deposition of TaSi2 on itself. The slab was cut from the crystal at rev-vdW-DF2's lattice (a = 4.800, c = 6.586 Å), and is 7.6 Å thick, with its lowest 52% of atoms held and Si outermost. In rev-vdW-DF2 it had the lowest surface energy of 24 endings of 6 low-index faces that aren't polar, each in its smallest cell, at chemical potentials midway between those of the film's equilibria with its two neighbouring solids. In rev-vdW-DF2's tests of this slab with Cl, CO and an adatom, a finer k-mesh than the energies' moved an energy of adsorption by up to 0.009 eV (0.6%), a wider cell (where the site was the same) by 0.01 eV (0.7%), and more held layers by 0.06 eV (3.8%), where the percentages are of those energies' mean size.", "method": "Plane-wave PAW DFT in our DFT code. rev-vdW-DF2 made the structures and vibrations, from starts that learned potentials proposed, and r²SCAN+rVV10, optB88-vdW and RPBE are single points on those structures. optB88-vdW is close kin to rev-vdW-DF2, so their agreement shows little. RPBE has no dispersion, so it binds large fragments too weakly, to the slab and to each other. A star marks what is adsorbed. Energies are electronic, with no zero-point energy unless they say so. PET-MAD ran with D3 dispersion. The slab is Ta27Si60, with its lowest 45 atoms held, in a cell of 1.53 nm² by 25 Å, with a dipole correction. Its k-mesh is 2×2 shifted for structures and 3×3 shifted for energies, which are extrapolated from a Gaussian smearing of 0.2 eV. Each energy had a search for lower electronic states. rev-vdW-DF2's also tested for a magnet, and the other methods have spin only where it found one. In a bond or a structure the slab's atoms are marked (s) and the layer's (l), and z is from the slab's highest atom under the layer alone. Atoms count as bonded within 1.22 times the sum of their covalent radii plus 0.1 Å, and hollows of different stacking aren't told apart. Wavenumbers are with the slab held still, so by the reduced mass the stretch of a bond to one of its atoms is too low, by up to about half where that atom is much the lighter. The layer is held still too, so the stretch of a heavy atom's bond to one of its light atoms can be several times too low. The layer's copies are spectators, and whatever the equation names is added to them. Every structure has that same count, which stay whole on the slab but are arranged anew, and its energy is taken against the layer alone, as its own search arranged it, which needn't be the lowest way. What is added can squeeze the spectators into the rest of a small cell, which can cost more than on a wide face at this coverage. Only a metal atom that is added, bare or in a complex, may bond to spectators, and not if one of its ligands is their like. Any other bond to one counts as another species, and so as another step. Whether such a layer would form, or last at a process's temperature, isn't tested here. Each reactant and product is at its lowest found, in a cell of its own with the whole layer. But SiH3N(CH3)2* was sought by landing the free molecule, so a lower form may lie behind a barrier. A path may pass through such a form, and the values still count from the given one.", "the_layer_alone_in_rev-vdW-DF2": {"copies_by_their_bonds": {"C to 1 Si": 7, "C to 1 Si and 1 Ta; H to 1 Ta": 3, "C to 1 Ta": 2}, "it_rebuilds_the_face": "It moves atoms of the slab by up to about 1.1 Å."}, "search": "The learned potential PET-MAD began 18 scans and 40 guesses with the bonds half made, tried tops in 64 further arrangements of the spectators, and refined the lowest. DFT tried 3 of its lowest paths, and a lower one may exist. Moves between sites, of the spectators too, are taken to be faster than the step.", "known_errors": ["Against 15 barriers of small molecules on Ru, Rh, Ir and NiAl, derived from measurements (three are those of functionals that match molecular beams, one of them RPBE), the mean absolute error was 0.41 eV (46% of the mean size) in rev-vdW-DF2, 0.50 (55%) in r²SCAN+rVV10, 0.35 (39%) in optB88-vdW and 0.16 (18%) in RPBE. On average rev-vdW-DF2 put the 7 from the gas 0.56 eV (77%) too low, the 5 splittings on the surface 0.29 eV (31%) too low and the 3 recombinations 0.28 eV (22%) too high. In rev-vdW-DF2, 29 differences between them of over 0.2 eV (0.87 on average) were 58% off, and 86% had the right sign. So rev-vdW-DF2 missed our pass mark (0.2 eV and 25%, with differences under 50% off and 85% right in sign). RPBE met it. Trends between faces are barely tested. No measured case had a halogen, a precursor or a large ligand, or was on Mo or a silicide.", "That check is of clean faces. Among spectators only two values were checked, water's binding among O on Ru and CO's barrier to burning among O on Rh (with 0.44 of a layer, against the measured 0.5), and the mean absolute error was 0.18 eV (20% of the mean size) in rev-vdW-DF2, 0.33 (37%) in r²SCAN+rVV10, 0.18 (21%) in optB88-vdW and 0.27 (30%) in RPBE. These are too few for a pass.", "A lower arrangement may exist. A fragment that is no step's reactant has seldom had such a start.", "Of 161 random states and tops on covered faces, a search twice as long from another seed found one lower by over 0.1 eV for 29 (18%), by 1.12 eV at most, and only a higher one for 25. It found one for 1 of the 2 that had none.", "In 14 random cases with no spin in the narrower cells, VASP's r²SCAN+rVV10 gave the saddles' heights over their two ends within 0.008 eV of this program's on average (1.0% of their mean size), and 0.04 eV at worst."], "outcome": "The top is a saddle that was converged on DFT's forces, with a negative curvature along its mode. DFT relaxations from its two sides gave the structures before and after it. Those could stop at 0.05 eV/Å, so either may be a shelf and no true minimum.", "top_above_the_reactants_eV": {"covered": {"rev-vdW-DF2": 0.83, "r²SCAN+rVV10": 0.85, "optB88-vdW": 1.07, "RPBE": 2.17, "range": "1.34 eV, 109% of their mean size (0.24 eV without RPBE)"}, "clean": {"rev-vdW-DF2": 0.1, "r²SCAN+rVV10": 0.1, "optB88-vdW": 0.12, "RPBE": 0.13}}, "top_above_the_free_molecule_eV": {"covered": {"rev-vdW-DF2": 0.35, "r²SCAN+rVV10": 0.36, "optB88-vdW": 0.45, "RPBE": 2.35, "range": "2.00 eV, 228% of their mean size (0.10 eV without RPBE)", "signs": "agree"}, "clean": {"rev-vdW-DF2": -1.55, "r²SCAN+rVV10": -1.73, "optB88-vdW": -1.36, "RPBE": -0.38}}, "rise_of_the_top_from_the_clean_face_eV": {"rev-vdW-DF2": 1.91, "r²SCAN+rVV10": 2.08, "optB88-vdW": 1.81, "RPBE": 2.73, "range": "0.92 eV, 43% of their mean size (0.27 eV without RPBE)", "signs": "agree"}, "rates": {"about": "By transition-state theory, at kT/h over the highest in free energy of the top and the two sides, with no tunnelling, diffusion or count of equivalent paths. Where two fragments meet, a constant is per site, and is to be multiplied by both coverages. The adsorbate's atoms vibrate harmonically on a rigid slab, with imaginary modes and those under 50 cm⁻¹ raised to that, which understates the entropy of what is loosely bound. They leave out the layer's own vibrations and the entropy of its arrangements. The products apart have no energy here, so no rise to them is counted.", "°C": [200, 300, 400], "forward": {"rev-vdW-DF2_zero_point_change_to_the_top_eV": 0.01, "rev-vdW-DF2_prefactor_over_the_top_at_300_°C_per_s": "5.9e+09", "log10_rate_constant_per_s": {"rev-vdW-DF2": [0.9, 2.4, 3.5], "r²SCAN+rVV10": [0.8, 2.3, 3.3], "optB88-vdW": [-1.7, 0.3, 1.6], "RPBE": [-13.3, -9.3, -6.6], "range": [14.2, 11.7, 10.1], "range_without_RPBE": [2.6, 2.1, 1.9]}}, "from_the_gas": {"about": "Of an ideal gas that is trapped at every collision, and then either leaves or takes this step, on 15 sites a nm². It assumes a free way to where the path begins, which may be a ready hole in the layer, so the real chance may be orders of magnitude lower.", "collisions_per_site_and_s_at_10_Pa": [9300.0, 8500.0, 7800.0], "log10_chance_per_collision_if_the_way_in_is_free": {"rev-vdW-DF2": [-11.1, -10.3, -9.7], "r²SCAN+rVV10": [-11.1, -10.3, -9.7], "optB88-vdW": [-12.1, -11.1, -10.4], "RPBE": [-32.4, -27.8, -24.6], "range": [21.3, 17.5, 14.9], "range_without_RPBE": [1.0, 0.8, 0.7]}}}, "in_rev-vdW-DF2": {"apart": {"SiH3N(CH3)2*": "it lies clear of the slab", "H*": "H to 1 Si and 1 Ta"}, "along_the_path": {"before": {"eV_against_the_top_on_the_structures_mesh": -0.02, "parting_Si10–H11_Å": 1.8, "bonded": "N to 1 Si; Si to 1 Si and 2 Ta; H to 1 Ta (×2)"}, "top": {"eV_against_the_top_on_the_structures_mesh": 0.0, "parting_Si10–H11_Å": 2.12, "bonded": "N to 1 Si; Si to 1 Si and 2 Ta; H to 1 Ta (×2)"}, "after": {"eV_against_the_top_on_the_structures_mesh": -0.09, "parting_Si10–H11_Å": 2.93, "bonded": "N to 1 Si; Si to 1 Si and 2 Ta; H to 1 Si and 1 Ta; H to 1 Ta"}}, "at_the_top": {"bonds_to_the_slab_Å": {"N5–Si(s)": [2.06], "Si10–Ta(s)": [2.52, 2.73], "Si10–Si(s)": [2.52], "H11–Ta(s)": [1.8], "H13–Ta(s)": [1.92]}, "own_bonds_Å": {"C1–N5": 1.48, "N5–C6": 1.48, "N5–Si10": 1.89, "Si10–H12": 1.5, "Si10–H13": 1.65}, "bader_charge_e": -0.8, "bader_charges_e": {"C1": 0.29, "N5": -1.44, "C6": 0.29, "Si10": 1.54}, "work_function_eV": {"the_layer_alone": 3.86, "with_it": 3.68}, "wavenumbers_cm-1": "339i 157 169 184 203 222 254 293 322 337 386 433 559 578 610 726 804 893 1001 1075 1106 1142 1183 1374 1398 1408 1431 1432 1449 1454 1459 1832 2080 2908 2912 3000 3003 3127 3149", "to_the_nearest_spectators_Å": ["H9–H(l) 1.77", "H3–H(l) 1.86", "H9–H(l) 1.94"], "structure_Å": "C1 0.00 0.00 2.61; H2 0.86 0.23 3.25; H3 -0.22 0.87 2.01; H4 -0.87 -0.23 3.26; N5 0.30 -1.16 1.75; C6 0.97 -2.16 2.63; H7 0.25 -2.51 3.39; H8 1.82 -1.69 3.14; H9 1.32 -3.01 2.05; Si10 -1.20 -1.90 0.86; H11 0.13 -3.53 0.68; H12 -2.05 -2.13 2.07; H13 -1.75 -0.39 0.49; Si(s) 0.87 -0.94 -0.21; Ta(s) -1.58 -0.44 -1.42; Ta(s) -0.28 -3.25 -1.05; H(l) 2.62 -3.60 1.01; H(l) 0.98 2.06 1.22; H(l) 0.81 -4.86 2.36"}}, "notes": ["SiH3N(CH3)2* is bound differently on the clean face (N to 1 Si; Si to 1 Si and 2 Ta; H to 1 Ta (×2)), so the two faces' values are of unlike states.", "In RPBE the reactant lies above the free molecule at this structure, so barriers and rates from that state mean little there."], "doubts": ["Some of these results are doubtful; see the notes after them."], "notes_on_the_results": {"doubts": ["SiH3N(CH3)2*, with the layer, moves an atom of the slab by about 1.1 Å, so it doesn't simply lie on the face as that was cut.", "In rev-vdW-DF2 1 of 5 starts of SiH3N(CH3)2* didn't stay as they were. The lowest of those moved an atom of the surface by 1.8 Å, 0.92 eV above the given state.", "On PET-MAD 18 of 112 starts of SiH3N(CH3)2* broke up, so it may split where it reaches the slab, as most of those starts put it in a ready hole in the layer. Its state is only the lowest that stayed whole.", "In rev-vdW-DF2 1 of 3 starts of SiH3N(CH3)2* on the clean face didn't stay as they were. The lowest of those became SiH2N(CH3)2* + H*, 0.13 eV above the given state, which may be short-lived.", "H*, with the layer, moves an atom of the slab by about 1.3 Å, so it doesn't simply lie on the face as that was cut.", "The top, with the layer, moves an atom of the slab by about 1.19 Å, so it doesn't simply lie on the face as that was cut."]}, "run_times": ["a search for a fragment's layers with the learned potential PET-MAD (167 atoms): 6,184 s on 16 vCPUs (AMD EPYC).", "anneals by molecular dynamics, and relaxations with a learned potential, and not DFT (135 atoms): 141 s on one shared H100.", "relaxations with a learned potential, and not DFT (135 atoms): 2 s on one shared H100.", "rev-vdW-DF2 relaxation of a slab in our DFT code, 5 runs (135 atoms): 178 to 950 s each on 16 vCPUs (AMD EPYC, Intel Xeon).", "rev-vdW-DF2 single point on a slab in our DFT code, with a search for lower electronic states, 3 runs (135 to 148 atoms): 43 to 1,270 s each on 16 vCPUs (AMD EPYC, Intel Xeon).", "a search for a fragment's poses with the learned potential PET-MAD (100 atoms): 940 s on 16 vCPUs (AMD EPYC).", "a search for a step's saddles with the learned potential PET-MAD, 2 runs (100 to 148 atoms): 692 to 2,791 s each on 16 vCPUs (Intel Xeon).", "a search for a fragment's poses among spectators with the learned potential PET-MAD (148 atoms): 2,879 s on 16 vCPUs (Intel Xeon).", "rev-vdW-DF2 search for a saddle and its ends in our DFT code, with the learned potential PET-MAD choosing the steps (148 atoms): 2,805 s on 16 vCPUs (Intel Xeon).", "r²SCAN+rVV10 single point on a slab in our DFT code, with a search for lower electronic states, 2 runs (135 to 148 atoms): 309 to 860 s each on 16 vCPUs (AMD EPYC, Intel Xeon).", "optB88-vdW single point on a slab in our DFT code, with a search for lower electronic states, 2 runs (135 to 148 atoms): 85 to 128 s each on 16 vCPUs (AMD EPYC).", "RPBE single point on a slab in our DFT code, with a search for lower electronic states, 2 runs (135 to 148 atoms): 113 to 123 s each on 16 vCPUs (AMD EPYC, Intel Xeon).", "rev-vdW-DF2 force constants of an adsorbate by finite differences in our DFT code, 3 runs (148 atoms): 538 to 1,984 s each on 16 vCPUs (AMD EPYC, Intel Xeon)."]}